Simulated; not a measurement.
{"formula": "NiSi2", "space_group": "Fm-3m", "property": "Seebeck coefficient against doping and temperature", "of": {"carriers": "electrons"}, "method": {"name": "Boltzmann equation at a constant relaxation time, on HSE06's bands with spin–orbit coupling, as our own script fitted them to its levels and r²SCAN's", "program": "The DFT code and BoltzTraP2 26.3.1", "known_error": "In our tests on five undoped semimetals at 300 K, it had the wrong sign in two, and missed the measured coefficients by 8 to 79 μV/K, while it gave another, Fe₂VAl, a false gap of about 1 eV. In later tests with the DFT code on ScAs and WSi₂, whose bands overlap by over 1 eV, it had the right signs, and missed their small coefficients by up to 7 μV/K. Our only test on a doped crystal whose bands overlap by over 0.1 eV in r²SCAN was Cu₃SbSe₄, which is really a semiconductor, and there it missed measured coefficients by up to 370 μV/K."}, "notes": ["Each mass is that of one parabolic band with as many electrons and the same conductivity or Seebeck coefficient. Those are of the electrons alone, and count the undoped crystal's own among them.", "While one sign of carrier conducts, the coefficient depends on how the relaxation time changes with energy, and not on its length. The second set of values has scattering in proportion to the density of states, which in doped crystals missed measurements by more, nearly always falling short, and sometimes had the wrong sign. Among undoped semimetals it had the measured sign in CoSi, NbP, NbAs, TaAs and ScAs, but on r²SCAN's bands not in Fe₂VAl.", "Doping only moves the Fermi level in the static crystal's bands, which is crude at 10²¹ per cm³. Phonon drag and polarons are left out, and whether the crystal can be so doped or so heated isn't calculated."], "caution": "Some of these results are doubtful; see the notes after them.", "structure": {"cell": {"a": 5.384}, "sites": [["Ni", "4a", 0, 0, 0], ["Si", "8c", 0.25, 0.25, 0.25]], "relaxed_in": "r²SCAN", "starting_structure": "a measured one from the Crystallography Open Database"}, "values": {"seebeck_coefficient_microvolt_per_K": null}, "ground_state": {"method": "r²SCAN", "program": "dft", "energy_above_hull_meV_per_atom": 0, "magnetic_order": "none"}, "notes_on_the_results": {"notes": ["The interpolation puts a band edge 47 meV beyond every calculated level, which is more than our check allows. So the figures are only a guide, and aren't counted as this crystal's values.", "The bands are r²SCAN's, corrected by a fit to HSE06's own levels at 84 k-points. Near the edges the fit misses a point that is left out of it by about 13 meV, on average.", "The bands have an overlap of 2.44 eV, against an overlap of 2.09 eV in r²SCAN with spin–orbit coupling. A narrow gap or an overlap can change much with the method, and these results with it.", "Within 0.3 eV of their bottom, the conduction bands have minima at a point near k = (0.94, 0, 0) (6 valleys) and at a point near k = (0.77, 0, 0) (6 valleys, 0.06 eV higher). Here k is in the reciprocal axes of the conventional cell. Valleys with a barrier of under 15 meV between them count as one.", "BoltzTraP2 interpolated the bands from 760 k-points that symmetry leaves distinct, and misses further points in and around the overlap by about 10 meV.", "If the real crystal has a gap, even HSE06 may leave it too narrow or closed, since the structure was relaxed without one, which can move the bonds that set it.", "The undoped crystal's own electrons and holes change the coefficient by 10 μV/K or more up to 10²¹ per cm³ at 300 K, up to 10²¹ at 600 K and up to 10²¹ at 900 K, and the second set's often at heavier doping and lower temperature too. Those values hang on the overlap, and on giving electrons and holes the same relaxation time.", "The undoped values hang on the overlap, and the coefficient above all on the assumption that electrons and holes have the same relaxation time. At 900 K the two sets disagree even in its sign, so the bands alone don't settle it.", "The highest power factor is sought among the dopings of 10¹⁷ to 10²¹ per cm³ that give the coefficient the carriers' own sign, and leave the Fermi level within 0.5 eV of the overlap. At 300, 600 and 900 K it is still rising at one of those limits. At 300, 600 and 900 K its coefficient is under 100 μV/K in size, so the carriers' own conduction of heat would leave a poor thermoelectric."]}, "run_times": {"this_property": ["r²SCAN+SOC single point with band energies, 8 runs (3 atoms, 11×11×11 k-mesh): from 6 s (bands at 16 k-points) to 16 s (bands at 251 k-points) on 4 vCPUs (AMD EPYC), summing to 79 s.", "Gaussian-process model of a hybrid's correction to the bands, 4 runs: 1 to 2 s each on 4 vCPUs (Intel Xeon), summing to 7 s.", "HSE06+SOC single point with band energies, 3 runs (3 atoms, 6×6×6 k-mesh, light settings): from 1.7 min (bands at 20 k-points) to 2.4 min (bands at 28 k-points) on 16 vCPUs (AMD EPYC), summing to 5.9 min.", "BoltzTraP2, band interpolation and Boltzmann transport (3 atoms, 7 bands, 760 irreducible k-points): 49 s on 4 vCPUs (Intel Xeon).", "BoltzTraP2, band interpolation and search for valleys (3 atoms, 7 bands, 760 irreducible k-points): 47 s on 4 vCPUs (Intel Xeon).", "Together these used 1.8 vCPU-hours."]}}